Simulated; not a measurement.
{"formula": "CaCu5Ge2", "space_group": "Immm", "property": "relaxed structure and formation energy", "method": {"name": "r²SCAN", "program": "dft", "known_error": "On alloys and other crystals with few anions or none in our tests, it missed measured formation enthalpies by 0.05 eV per atom and volumes by 1.5% on average. Its competing phases and elements may have used any of our builds. Put on one zero, their energies agreed within 0.13 meV per atom in nine of ten, but about one magnetic run in fifty ended in another state."}, "notes": ["A learned potential took the relaxation's first steps, and DFT finished it. No distortion of lower symmetry was looked for, except any that an order of spins or orbitals brings, so the crystal may be unstable against one.", "The hull is built from a list of measured and predicted phases of these elements, in the same method. Most of those were relaxed by a learned potential and then loosely by DFT, which in a few left the potential's cell as it was.", "In our tests the cohesive energies of 22 transition metals missed by 0.4 eV per atom on average, and a compound carries its elements' errors in proportion.", "The states at the Fermi level are averaged over about 0.1 eV.", "A label such as Cu1 counts that element's sites, in the structure's order.", "The formation energy is relative to fcc Ca, fcc Cu and diamond Ge.", "Our list of phases has no other structure of this formula, so none was compared."], "values": {"formation_energy_eV_per_atom": -0.164, "energy_above_hull_meV_per_atom": 95, "cohesive_energy_eV_per_atom": 3.83, "band_gap_eV": 0.0, "states_at_fermi_level_per_eV_per_atom": 0.35, "unenhanced_sommerfeld_coefficient_mJ_per_K2_per_mol_of_atoms": 0.84, "density_g_per_cm3": 6.79, "volume_Å3_per_atom": 15.38, "magnetic_order": "none", "dimensions_of_bonding": 3, "is_polar": false, "nearest_neighbours_Å": {"Cu–Ge": 2.35, "Ca–Ge": 3.0}, "neighbours": {"Ca": "4 Ge at 3.00 Å and 10 Cu (8 at 3.21 and 2 at 3.39 Å)", "Cu1": "2 Ge at 2.35 Å (180° apart), 8 Cu at 2.64 Å and 2 Ca at 3.39 Å", "Cu2": "3 Ge (1 at 2.39 and 2 at 2.54 Å), 6 Cu (4 at 2.42 to 2.64 and 2 at 2.99 Å) and 2 Ca at 3.21 Å", "Ge": "7 Cu (1 at 2.35, 2 at 2.39 and 4 at 2.54 Å) and 2 Ca at 3.00 Å"}, "shortest_distances_of_other_pairs_Å": {"Ge–Ge": 3.92, "Ca–Ca": 3.93}, "lowest_mixture_of_other_formulas": [{"formula": "CaCu2Ge2", "space_group": "I4/mmm", "share_of_atoms": 0.625, "formation_energy_eV_per_atom": -0.414, "structure_is_from": "the Materials Project"}, {"formula": "Cu", "share_of_atoms": 0.375}], "energy_above_that_mixture_meV_per_atom": 95}, "structure": {"cell": {"a": 3.927, "b": 6.787, "c": 9.229}, "sites": [["Ca", "2a", 0, 0, 0], ["Cu", "2d", 0.5, 0, 0.5], ["Cu", "8l", 0, 0.1785, 0.3601], ["Ge", "4j", 0.5, 0, 0.245]], "relaxed_in": "r²SCAN", "before_relaxation": {"source": "a calculated one from the Alexandria database", "space_group": "Immm", "cell": {"a": 3.93, "b": 6.868, "c": 9.403}, "sites": [["Ca", "2a", 0, 0, 0], ["Cu", "2d", 0.5, 0, 0.5], ["Cu", "8l", 0, 0.18, 0.3612], ["Ge", "4j", 0.5, 0, 0.2459]]}}, "notes_on_the_results": {"notes": ["No lower state came from starting with parallel spins."]}, "run_times": {"relaxation_and_ground_state": ["The learned potential PET-MAD, first guess at the structure, which DFT may not use (8 atoms): 10 s on 4 vCPUs (AMD EPYC).", "r²SCAN single point, 5 runs (8 atoms): from 18 s (288 k-points, light settings) to 41 s (720 k-points) on 4 vCPUs (Intel Xeon), summing to 2.4 min.", "r²SCAN relaxation, 2 runs (8 atoms): 15 s (288 k-points, 6 steps) and 20 s (720 k-points, 4 steps) on 16 vCPUs (Intel Xeon).", "r²SCAN single point with band energies (8 atoms, 360 k-points, bands at 286 k-points): 24 s on 16 vCPUs (Intel Xeon).", "Together these used 26 vCPU-minutes."]}}